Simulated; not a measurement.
{"formula": "Rb2(OH)I", "space_group": "P2_1/m", "property": "refractive index and optical absorption", "method": {"name": "r²SCAN+rVV10 by independent particles, moved to HSE06's gap, without excitons, local fields, phonons or spin–orbit coupling", "program": "dft", "known_error": "In our tests on 54 crystals with direct gaps over 1.2 eV, it missed the refractive index measured below the gap by 3% on average, while Abbe numbers were about a quarter too high, and absorption near the edge was often only half the measured."}, "notes": ["If p, d or f levels of I form a band edge, spin–orbit coupling mixes them, which can shrink the spread between polarisations.", "The remaining notes are on the crystal's structure and ground state.", "The gap in r²SCAN+rVV10 is typically 20 to 30% too narrow, by our tests."], "caution": "Some of these results are doubtful; see the notes after them.", "structure": {"cell": {"a": 7.313, "b": 4.483, "c": 9.294, "beta": 108.93}, "sites": [["Rb", "2e", 0.1975, 0.25, 0.369], ["Rb", "2e", 0.2048, 0.25, 0.9702], ["O", "2e", 0.8209, 0.25, 0.8337], ["H", "2e", 0.6813, 0.25, 0.7957], ["I", "2e", 0.6703, 0.25, 0.2998]], "relaxed_in": "r²SCAN+rVV10", "starting_structure": "a calculated one, made by putting other elements into a structure from the Materials Project or the Crystallography Open Database and relaxing it with the learned potential PET-OMat"}, "values": {"refractive_index_at_long_wavelengths": 1.66, "electronic_permittivity": 2.75, "refractive_index_at_589_nm": 1.69, "refractive_index_at_589_nm_by_polarisation": {"along b": 1.68, "at 34° from a": 1.69, "at 15° from c": 1.69}, "birefringence_at_long_wavelengths": 0.011, "birefringence_at_589_nm": 0.011, "abbe_number": 32, "onset_of_direct_absorption_at_1_per_μm_eV": 4.7, "onset_above_band_gap_eV": 0.11, "onset_of_direct_absorption_at_10_per_μm_eV": 5.94, "direct_absorption_at_589_nm_per_μm": 0, "efficiency_of_an_ideal_solar_cell_0.5_μm_thick_by_direct_absorption_percent": 0.0}, "ground_state": {"method": "r²SCAN+rVV10", "program": "dft", "energy_above_hull_meV_per_atom": 6, "magnetic_order": "none"}, "notes_on_the_results": {"notes": ["Every transition is moved up by 0.68 eV, which makes the least direct gap 4.58 eV, as in HSE06. That is also its band gap.", "The transition across r²SCAN+rVV10's least direct gap, at Γ, is allowed: its Kane energy 2|p|²/m is 1.71 eV, as a mean over polarisations.", "Some polarisation reaches 1 per μm at 4.60 eV, and at 5.47 eV all of them do, a spread of 0.87 eV. The first polarisation lies along b and the last nearly perpendicular to the bc plane, 90° apart.", "Up to 12 eV, the mean ε₂, smoothed by 0.1 eV, has peaks of 4.4 at 7.5 eV and 2.9 at 10.0 eV.", "Spin–orbit coupling, which is left out, narrows the least direct gap by 0.14 eV, and may move the onsets by as much.", "The onsets share the error of HSE06's gap. In our tests on crystals other than halides to which it gave 4 to 6 eV, HSE06 missed 14 measured band gaps by 0.4 eV on average, nearly always too narrow, and 28 edges of absorption by as much, either way."]}, "run_times": {"this_property": ["HSE06 single point with band energies (10 atoms, 30 k-points, bands at 6 k-points): 23 s on 16 vCPUs (AMD EPYC).", "r²SCAN+rVV10 single point with independent-particle optics (10 atoms, 60 k-points, 30-point k-mesh for the optics, 94 bands, k·p interpolation between the k-points): 29 s on 4 vCPUs (AMD EPYC).", "r²SCAN+rVV10 single point with independent-particle optics (10 atoms, 60 k-points, 1 k-point for the optics, 26 empty bands): 19 s on 4 vCPUs (AMD EPYC).", "Together these used 9.3 vCPU-minutes."]}}